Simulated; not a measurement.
{"formula": "YCu2Al2", "space_group": "I4/mmm", "property": "plasma frequency and Fermi velocity", "method": {"name": "r²SCAN", "program": "The DFT code and BoltzTraP2 26.3.1", "known_error": "In our tests on 28 metals, its plasma frequencies missed the measured ones by 13% in the median and were mostly too high, most of all in the magnets Fe and FeSn, at 1.7 and 2.6 times the measured."}, "notes": ["BoltzTraP2 interpolated the bands from 525 irreducible k-points. The sums over the Fermi surface are at 300 K, without spin–orbit coupling. The plasma frequency is Drude's, unscreened. All electrons are taken to have one mean free path λ, which isn't calculated. Correlations that make electrons heavier are left out."], "structure": {"cell": {"a": 4.032, "c": 10.496}, "sites": [["Y", "2a", 0, 0, 0], ["Cu", "4e", 0, 0, 0.386], ["Al", "4d", 0, 0.5, 0.25]], "relaxed_in": "r²SCAN", "starting_structure": "a calculated one from the Alexandria database"}, "values": {"plasma_frequency_eV": 6.17, "rms_fermi_velocity_1e5_m_per_s": 7.4, "resistivity_times_mean_free_path_1e-16_ohm_m2": 9.93, "lowest_plasma_frequency_eV": 5.52, "highest_plasma_frequency_eV": 6.46, "resistivity_times_mean_free_path_along_best_axis_1e-16_ohm_m2": 8.98, "resistivity_times_mean_free_path_along_worst_axis_1e-16_ohm_m2": 12.6}, "ground_state": {"method": "r²SCAN", "program": "dft", "energy_above_hull_meV_per_atom": 24, "magnetic_order": "none"}, "notes_on_the_results": {"notes": ["The plasma frequency is 6.46 eV in the ab plane and 5.52 along c, with a root mean square of 6.17. On their own k-mesh, these sums have 0.45 states per eV and atom at the Fermi level.", "The resistivity times λ is 8.98 × 10⁻¹⁶ Ω m² in the ab plane and 12.6 along c, with a harmonic mean of 9.93."]}, "run_times": {"this_property": ["r²SCAN single point with band energies, 4 runs (5 atoms, 512 k-points): from 7 s (bands at 89 k-points) to 16 s (bands at 320 k-points) on 4 vCPUs (AMD EPYC), summing to 47 s.", "r²SCAN single point with band energies (5 atoms, 512 k-points, bands at 525 k-points): 8 s on 16 vCPUs (AMD EPYC).", "BoltzTraP2, band interpolation and Boltzmann transport, 3 runs (5 atoms, 5 bands): from 10 s (89 irreducible k-points) to 10 s (525 irreducible k-points) on 4 vCPUs, summing to 30 s.", "Together these used 7.3 vCPU-minutes."]}}